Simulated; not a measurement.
{"formula": "CaP2N4", "space_group": "Cc", "property": "Seebeck coefficient against doping and temperature", "of": {"carriers": "electrons"}, "method": {"name": "Boltzmann equation at a constant relaxation time, on HSE06's bands with spin–orbit coupling, as our own script fitted them to its levels and r²SCAN's", "program": "The DFT code and BoltzTraP2 26.3.1", "known_error": "In our only tests with gaps over 1 eV in r²SCAN, on three oxides and TiCoSb, whose gaps reach 2.2 eV, it fell short of all 14 measured coefficients, typically by a third."}, "notes": ["BoltzTraP2 interpolated the bands from 403 k-points that symmetry leaves distinct, and misses further points near the edges by about 1 meV.", "Each mass is that of one parabolic band with as many electrons and the same conductivity or Seebeck coefficient.", "The values without an axis are for grains of all orientations side by side. In so low a symmetry the axes are the conductivity's principal ones, which are found anew at each doping and temperature.", "While one sign of carrier conducts, the coefficient depends on how the relaxation time changes with energy, and not on its length. The second set of values has scattering in proportion to the density of states, which in doped crystals missed measurements by more, nearly always falling short, and sometimes had the wrong sign.", "Doping only moves the Fermi level in the static crystal's bands, which is crude at 10²¹ per cm³. Phonon drag and polarons are left out, and whether the crystal can be so doped or so heated isn't calculated.", "The remaining notes are on the crystal's structure and ground state.", "The gap in r²SCAN is typically 20 to 30% too narrow, by our tests."], "caution": "The crystal's structure or ground state is in some doubt; see the notes after the results.", "structure": {"cell": {"a": 6.896, "b": 11.502, "c": 5.325, "beta": 129.46}, "sites": [["Ca", "4a", 0, 0.1299, 0], ["P", "4a", 0.0099, 0.4793, 0.1313], ["P", "4a", 0.3095, 0.1853, 0.7864], ["N", "4a", 0.0294, 0.2367, 0.591], ["N", "4a", 0.1848, 0.492, 0.0233], ["N", "4a", 0.2685, 0.0626, 0.9044], ["N", "4a", 0.3978, 0.1561, 0.5649]], "relaxed_in": "r²SCAN", "starting_structure": "a guess, made by putting other elements into another crystal's structure, and relaxing or resizing it with learned potentials"}, "values": {"net_doping_per_cm3": [1e+18, 1e+19, 1e+20, 1e+21], "seebeck_coefficient_microvolt_per_K": {"300 K": [-529, -334, -163, -90], "600 K": [-675, -478, -290, -144], "900 K": [-750, -552, -358, -180]}, "seebeck_coefficient_with_scattering_by_density_of_states_microvolt_per_K": {"300 K": [-460, -266, -93, -9], "600 K": [-564, -366, -177, -49], "900 K": [-640, -442, -248, -95]}, "seebeck_coefficient_by_axis_microvolt_per_K": {"best conducting": {"300 K": [-520, -324, -148, -115], "600 K": [-642, -444, -256, -173], "900 K": [-723, -525, -333, -200]}, "second": {"300 K": [-526, -330, -156, -73], "600 K": [-657, -460, -272, -122], "900 K": [-796, -598, -398, -164]}, "third": {"300 K": [-577, -384, -231, -76], "600 K": [-760, -562, -369, -130], "900 K": [-735, -537, -343, -171]}}, "conductivity_over_relaxation_time_1e18_per_ohm_m_s": {"300 K": [0.027, 0.27, 2.5, 20], "600 K": [0.022, 0.22, 2.2, 18], "900 K": [0.019, 0.19, 1.8, 16]}, "conductivity_over_relaxation_time_by_axis_1e18_per_ohm_m_s": {"best conducting": {"300 K": [0.047, 0.46, 4.3, 24], "600 K": [0.032, 0.32, 3.0, 22], "900 K": [0.023, 0.23, 2.3, 20]}, "second": {"300 K": [0.024, 0.24, 2.3, 23], "600 K": [0.018, 0.18, 1.7, 20], "900 K": [0.019, 0.19, 1.9, 18]}, "third": {"300 K": [0.01, 0.1, 1.1, 15], "600 K": [0.016, 0.16, 1.7, 13], "900 K": [0.014, 0.14, 1.4, 12]}}, "fermi_level_above_the_conduction_band_bottom_eV": {"300 K": [-0.09, -0.03, 0.05, 0.18], "600 K": [-0.26, -0.14, -0.01, 0.15], "900 K": [-0.46, -0.28, -0.1, 0.11]}, "conductivity_mass_in_electron_masses": {"300 K": [1.0, 1.1, 1.1, 1.4], "600 K": [1.3, 1.3, 1.3, 1.5], "900 K": [1.5, 1.5, 1.5, 1.7]}, "seebeck_mass_in_electron_masses": {"300 K": [1.3, 1.3, 1.5, 3.2], "600 K": [2.0, 2.1, 2.2, 2.9], "900 K": [2.4, 2.4, 2.5, 2.7]}, "highest_power_factor_over_relaxation_time_1e10_W_per_m_K2_s": {"300 K": 16, "600 K": 38, "900 K": 54}, "doping_at_that_power_factor_per_cm3": {"300 K": 1e+21, "600 K": 1e+21, "900 K": 1e+21}, "seebeck_coefficient_at_that_power_factor_microvolt_per_K": {"300 K": -90, "600 K": -144, "900 K": -180}, "with_a_coefficient_of_at_least_100_microvolt_per_K": {"highest_power_factor_over_relaxation_time_1e10_W_per_m_K2_s": {"300 K": 15}, "doping_at_that_power_factor_per_cm3": {"300 K": 7e+20}, "seebeck_coefficient_at_that_power_factor_microvolt_per_K": {"300 K": -101}}, "gap_of_these_bands_eV": 5.0}, "ground_state": {"method": "r²SCAN", "program": "dft", "energy_above_hull_meV_per_atom": 77, "magnetic_order": "none"}, "notes_on_the_results": {"notes": ["The bands are r²SCAN's, corrected by a fit to HSE06's own levels at 48 k-points. Near the edges the fit misses a point that is left out of it by about 2 meV, on average.", "The bands have a gap of 5.00 eV, against a gap of 4.08 eV in r²SCAN with spin–orbit coupling.", "Within 0.3 eV of their bottom, the conduction bands have minima at Γ (one valley), at a point near k = (0.51, 0.01, −0.01) (2 valleys, 0.14 eV higher) and at Γ (one valley, 0.15 eV higher). Here k is in the reciprocal axes of the conventional cell. Valleys with a barrier of under 15 meV between them count as one.", "The highest power factor is sought among the dopings of 10¹⁷ to 10²¹ per cm³ that give the coefficient the carriers' own sign, and leave the Fermi level within 0.5 eV of the gap. At 300, 600 and 900 K it is still rising at one of those limits. At 300 K its coefficient is under 100 μV/K in size, so the carriers' own conduction of heat would leave a poor thermoelectric.", "The remaining notes are on the crystal's structure and ground state.", "The crystal lies 77 meV per atom above another structure of this formula, one from our own calculations in space group Ama2."]}, "run_times": {"this_property": ["r²SCAN+SOC single point with band energies, 6 runs (14 atoms, 60 k-points): from 9 s (bands at 19 k-points) to 39 s (bands at 117 k-points) on 16 vCPUs, summing to 2.9 min.", "Gaussian-process model of a hybrid's correction to the bands, 3 runs: 2 to 3 s each on 4 vCPUs, summing to 7 s.", "HSE06+SOC single point with band energies, 2 runs (14 atoms, 36 k-points, light settings): 81 s (bands at 15 k-points) and 2.8 min (bands at 19 k-points) on 16 vCPUs (Intel Xeon).", "BoltzTraP2, band interpolation and Boltzmann transport (14 atoms, 12 bands, 403 irreducible k-points): 8 s on 4 vCPUs (AMD EPYC).", "BoltzTraP2, band interpolation and search for valleys (14 atoms, 12 bands, 403 irreducible k-points): 6 s on 4 vCPUs (AMD EPYC).", "Together these used 1.9 vCPU-hours."]}}